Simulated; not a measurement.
{"material": "amorphous Ta₄₃Zr₃₈Ti₁₉ oxide", "family": "optical oxide films and glasses", "design": {"base": "Ta", "second": "Zr", "second_percent": 38, "third": "Ti", "third_percent": 19, "fourth": null, "fourth_percent": 0}, "nominal_atomic_percent": {"O": 68.9, "Ta": 13.37, "Ti": 5.91, "Zr": 11.82}, "method": "One cell of this glass, which learned potentials quenched from the melt and DFT then relaxed. One cell's values scatter about the glass's. Springs kept the hot anions from pairing. So fast a quench leaves more disorder than a real glass has, and the composition may really crystallise or unmix. VASP then calculated the cells in r²SCAN+rVV10 at one k-point, without spin. A cell counts as relaxed if no force is over 0.15 eV/Å. A learned potential proposes how the ions follow a strain or a field, and directions in which it slides are pinned. That can leave one cell's modulus a fifth too high. The moduli are Voigt's averages, an upper bound. Neighbours are counted within 1.32 times the cation's usual distance to its three nearest anions, and their means are over the cations. The mean bond length averages each kind of bond's median. The formation energy is from the elements' crystals and molecules, whose runs had their own cutoff and k-meshes, with no correction. The electrons' responses are plain r²SCAN's. The spectrum is of independent electrons on a finer mesh, with the empty bands raised by HSE06's shift. Tauc's line is fitted where α is 30,000 to 200,000 per cm, and no gap is given where it ends well below the cells' lowest transitions. The index is at 633 nm, from ε∞ in a finite field, with that spectrum's dispersion.", "check_against_measurements": {"summary": "Against measurements on dense films and bulk glasses of oxides and oxynitrides, this method's mean error, and its root-mean-square error in a change, were: density 1% low and 5% (45 cases); Young's modulus 18% low and 21% (29 cases); index 1% high and 3% (34 cases); dielectric constant κ 3% low and 37% (76 cases); Tauc gap 13% low and 23% (31 cases, and 1 with no value). Over amorphous materials of all sorts, they were 1% high and 2% for 50 bond lengths, and 1% high and 13% for 53 coordination numbers. No formation energy or thermal conductivity was compared.", "properties": {"density": {"bar": "met", "least_change_taken_as_resolved": "12%"}, "Young's modulus": {"bar": "missed, with an error in a change of 21% (23% among films), against a bar of 11% and 64% for predicting no change", "least_change_taken_as_resolved": "26%"}, "refractive index": {"bar": "missed, with an error in a change of 4.1% among films, against a bar of 3.5% and 19% for predicting no change", "least_change_taken_as_resolved": "7%"}, "dielectric constant κ": {"bar": "missed, with an error in a change of 37% (45% among films), against a bar of 15% and 90% for predicting no change", "least_change_taken_as_resolved": "57%"}, "Tauc gap": {"bar": "missed, with an error in a change of 23%, against a bar of 9% and 39% for predicting no change", "least_change_taken_as_resolved": "26%"}, "mean bond length": {"bar": "missed, with an error in a change of 2.7% among films, against a bar of 2% and 22% for predicting no change", "least_change_taken_as_resolved": "4%"}, "mean coordination number": {"bar": "missed, with an error in a change of 13% (15% among films), against a bar of 10% and 69% for predicting no change", "least_change_taken_as_resolved": "17%"}}}, "known_limit": "In the comparison with measurements, five of nine films with much La or Zr had a calculated κ of 1.6 to 1.8 times the measured one, though two of LaLuO₃ had a third too little. So a rise in κ that comes from adding either may not be real.", "atoms_in_the_cell": {"O": 71, "Ta": 14, "Ti": 6, "Zr": 12}, "density_g_per_cm3": 6.29, "youngs_modulus_gpa": 87.815, "mean_coordination": 5.844, "mean_bond_length_angstrom": 2.025, "formation_energy_ev_per_atom": -3.271, "static_dielectric_constant": 22.474, "refractive_index": 2.175, "tauc_gap_ev": 4.412, "bulk_modulus_gpa": 52.85, "shear_modulus_gpa": 35.899, "electronic_dielectric_constant": 4.537, "hse06_gap_between_levels_at_gamma_ev": 4.23, "failures": [], "structure_from_the_learned_potential": {"cubic_cell_side_angstrom": 11.01, "positions_angstrom": {"O": [[9.759, 1.845, 3.318], [3.076, 10.097, 4.298], [2.911, 9.663, 6.765], [6.882, 6.769, 9.668], [2.155, 1.139, 5.751], [8.327, 3.265, 1.202], [8.001, 0.03, 9.222], [0.642, 1.157, 1.134], [10.468, 2.077, 5.492], [10.306, 8.327, 7.915], [4.878, 8.189, 7.325], [1.42, 5.203, 0.585], [10.578, 10.462, 10.357], [6.245, 7.665, 4.832], [1.056, 1.575, 9.069], [0.87, 7.464, 10.555], [7.868, 3.836, 9.13], [1.834, 2.684, 3.528], [9.221, 8.424, 10.497], [10.182, 5.36, 9.386], [5.554, 7.572, 1.415], [7.025, 9.324, 0.347], [0.021, 10.922, 6.578], [3.866, 4.942, 2.086], [10.667, 4.84, 4.495], [5.461, 5.578, 5.954], [9.033, 9.402, 5.464], [6.21, 10.184, 5.551], [6.492, 5.093, 0.835], [8.852, 0.554, 1.07], [10.741, 6.164, 6.678], [4.346, 1.254, 3.105], [3.81, 5.839, 10.653], [2.715, 7.36, 8.723], [2.763, 6.045, 5.94], [6.001, 5.06, 3.589], [7.996, 10.952, 3.862], [4.362, 9.068, 10.19], [5.009, 10.84, 8.243], [10.21, 2.953, 10.675], [1.709, 9.728, 9.282], [6.934, 2.225, 3.648], [1.291, 3.72, 6.617], [7.637, 8.804, 7.586], [4.987, 1.313, 5.46], [3.771, 3.679, 5.15], [2.996, 2.966, 0.852], [5.083, 2.972, 10.198], [5.429, 2.963, 1.687], [7.658, 3.906, 6.12], [5.704, 9.87, 3.133], [3.511, 0.995, 10.133], [5.754, 0.444, 0.705], [8.322, 7.864, 2.345], [3.717, 7.553, 4.031], [0.185, 7.112, 3.178], [1.802, 4.932, 8.7], [6.47, 1.909, 7.962], [2.083, 5.304, 3.561], [8.97, 5.828, 0.816], [3.514, 2.518, 7.704], [4.801, 5.118, 8.354], [8.322, 1.0, 6.497], [3.244, 10.733, 1.23], [0.945, 8.38, 5.464], [10.98, 3.734, 2.179], [8.683, 6.993, 4.751], [0.109, 10.662, 4.051], [8.311, 4.719, 3.591], [7.836, 6.337, 6.925], [10.009, 3.148, 7.723]], "Ta": [[8.995, 4.346, 10.512], [6.016, 0.583, 4.068], [4.733, 1.706, 8.769], [4.797, 4.442, 0.417], [10.043, 2.02, 1.417], [4.219, 1.357, 1.081], [9.615, 0.357, 4.945], [10.945, 8.71, 9.596], [0.061, 4.757, 7.792], [7.002, 3.721, 2.551], [3.499, 8.998, 8.533], [1.982, 4.169, 2.013], [1.51, 10.124, 5.333], [8.554, 10.273, 10.755]], "Ti": [[2.107, 6.123, 10.103], [3.395, 1.984, 4.676], [7.214, 5.598, 5.168], [8.068, 2.843, 7.413], [0.048, 3.156, 4.078], [8.942, 7.915, 6.691]], "Zr": [[3.42, 4.55, 7.082], [6.054, 6.601, 7.89], [0.753, 1.752, 7.135], [4.461, 8.875, 5.257], [0.985, 6.443, 4.924], [7.601, 8.802, 3.997], [9.541, 6.245, 2.87], [4.118, 5.645, 4.154], [6.935, 10.74, 7.434], [7.303, 7.212, 0.521], [5.028, 9.429, 1.068], [1.557, 0.412, 10.5]]}}, "structure_relaxed_by_dft": {"cubic_cell_side_angstrom": 11.007, "positions_angstrom": {"O": [[9.75, 1.849, 3.32], [3.107, 10.122, 4.323], [2.909, 9.666, 6.781], [6.942, 6.694, 9.673], [2.137, 1.148, 5.743], [8.318, 3.284, 1.185], [8.04, 0.035, 9.188], [0.631, 1.21, 1.124], [10.47, 2.082, 5.488], [10.288, 8.329, 7.925], [4.864, 8.138, 7.349], [1.372, 5.159, 0.571], [10.584, 10.442, 10.389], [6.232, 7.665, 4.84], [1.069, 1.56, 9.092], [0.872, 7.462, 10.613], [7.859, 3.844, 9.082], [1.819, 2.683, 3.498], [9.217, 8.426, 10.518], [10.181, 5.389, 9.367], [5.551, 7.582, 1.417], [7.007, 9.321, 0.302], [0.024, 10.924, 6.579], [3.863, 4.947, 2.081], [10.673, 4.857, 4.507], [5.469, 5.546, 5.985], [9.047, 9.402, 5.465], [6.2, 10.178, 5.531], [6.482, 5.109, 0.861], [8.847, 0.577, 1.061], [10.745, 6.175, 6.67], [4.355, 1.272, 3.077], [3.771, 5.885, 10.681], [2.642, 7.327, 8.699], [2.753, 6.017, 5.971], [6.004, 5.062, 3.608], [7.994, 10.946, 3.86], [4.329, 9.047, 10.186], [5.042, 10.825, 8.238], [10.196, 2.992, 10.657], [1.701, 9.705, 9.303], [6.918, 2.23, 3.631], [1.292, 3.707, 6.623], [7.601, 8.764, 7.562], [4.963, 1.307, 5.442], [3.744, 3.673, 5.132], [3.018, 3.004, 0.826], [5.093, 2.943, 10.212], [5.42, 2.996, 1.677], [7.671, 3.902, 6.106], [5.743, 9.883, 3.086], [3.505, 1.001, 10.112], [5.773, 0.47, 0.662], [8.332, 7.856, 2.346], [3.666, 7.536, 4.104], [0.208, 7.118, 3.177], [1.798, 4.902, 8.709], [6.48, 1.904, 7.934], [2.087, 5.304, 3.559], [8.983, 5.834, 0.811], [3.523, 2.502, 7.687], [4.798, 5.105, 8.411], [8.332, 0.996, 6.48], [3.249, 10.76, 1.215], [0.945, 8.397, 5.482], [10.954, 3.762, 2.194], [8.684, 6.991, 4.739], [0.12, 10.659, 4.042], [8.319, 4.717, 3.592], [7.854, 6.312, 6.908], [10.015, 3.129, 7.729]], "Ta": [[8.972, 4.38, 10.485], [6.013, 0.579, 4.04], [4.745, 1.691, 8.76], [4.78, 4.465, 0.392], [10.018, 2.063, 1.407], [4.243, 1.392, 1.041], [9.612, 0.368, 4.932], [10.943, 8.687, 9.615], [0.064, 4.756, 7.782], [6.992, 3.743, 2.543], [3.465, 8.948, 8.528], [1.981, 4.163, 2.019], [1.514, 10.146, 5.332], [8.554, 10.281, 10.749]], "Ti": [[2.063, 6.104, 10.122], [3.391, 1.969, 4.666], [7.236, 5.581, 5.166], [8.072, 2.832, 7.409], [0.044, 3.169, 4.09], [8.951, 7.905, 6.683]], "Zr": [[3.43, 4.535, 7.102], [6.08, 6.559, 7.899], [0.733, 1.751, 7.167], [4.454, 8.858, 5.303], [1.004, 6.472, 4.932], [7.598, 8.795, 3.994], [9.57, 6.226, 2.861], [4.113, 5.627, 4.166], [6.953, 10.716, 7.423], [7.315, 7.221, 0.527], [5.024, 9.435, 1.045], [1.562, 0.387, 10.535]]}}, "run_times": ["melt and quench on the learned potential PET-MAD-S 1.6 (with VASP's single points, to correct its pressure), 6 runs (96 to 103 atoms): 5,026 to 6,071 s each on 4 vCPUs (AMD EPYC, Intel Xeon).", "r²SCAN+rVV10 relaxation in VASP, 6 runs (96 to 103 atoms): 363 to 1,959 s each on 16 vCPUs (AMD EPYC, Intel Xeon).", "r²SCAN response to a field in VASP, 4 runs (96 to 103 atoms): 1,404 to 3,561 s each on 16 vCPUs (AMD EPYC, Intel Xeon).", "r²SCAN+rVV10 force constants in VASP, 4 runs (96 to 103 atoms): 602 to 1,223 s each on 16 vCPUs (AMD EPYC, Intel Xeon).", "r²SCAN+rVV10 elastic constants in VASP, 6 runs (96 to 103 atoms): 1,070 to 2,890 s each on 16 vCPUs (AMD EPYC, Intel Xeon).", "HSE06 levels in VASP, 4 runs (96 to 103 atoms): 188 to 369 s each on 16 vCPUs (AMD EPYC, Intel Xeon).", "r²SCAN optical spectrum in VASP, 4 runs (96 to 103 atoms): 704 to 1,036 s each on 16 vCPUs (AMD EPYC, Intel Xeon)."]}